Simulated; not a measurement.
{"formula": "Sc5Ru4Rh", "space_group": "P4/mmm", "property": "plasma frequency and Fermi velocity", "method": {"name": "r²SCAN", "program": "The DFT code and BoltzTraP2 26.3.1", "known_error": "In our tests on 28 metals, its plasma frequencies missed the measured ones by 13% in the median and were mostly too high, most of all in the magnets Fe and FeSn, at 1.7 and 2.6 times the measured."}, "notes": ["BoltzTraP2 interpolated the bands from 1995 irreducible k-points. The sums over the Fermi surface are at 300 K, without spin–orbit coupling. The plasma frequency is Drude's, unscreened. All electrons are taken to have one mean free path λ, which isn't calculated. Correlations that make electrons heavier are left out."], "values": {"plasma_frequency_eV": 6.27, "rms_fermi_velocity_1e5_m_per_s": 6.45, "resistivity_times_mean_free_path_1e-16_ohm_m2": 8.8, "lowest_plasma_frequency_eV": 5.66, "highest_plasma_frequency_eV": 6.56, "resistivity_times_mean_free_path_along_best_axis_1e-16_ohm_m2": 8.0, "resistivity_times_mean_free_path_along_worst_axis_1e-16_ohm_m2": 11.0}, "structure": {"cell": {"a": 3.195, "c": 15.985}, "sites": [["Sc", "1a", 0, 0, 0], ["Sc", "2g", 0, 0, 0.1992], ["Sc", "2g", 0, 0, 0.3974], ["Ru", "2h", 0.5, 0.5, 0.1002], ["Ru", "2h", 0.5, 0.5, 0.3008], ["Rh", "1d", 0.5, 0.5, 0.5]], "relaxed_in": "r²SCAN", "starting_structure": "a calculated one from the Alexandria database"}, "ground_state": {"method": "r²SCAN", "program": "dft", "energy_above_hull_meV_per_atom": 3, "magnetic_order": "none"}, "notes_on_the_results": {"notes": ["The plasma frequency is 6.56 eV in the ab plane and 5.66 along c, with a root mean square of 6.27. On their own k-mesh, these sums have 0.59 states per eV and atom at the Fermi level.", "The resistivity times λ is 8.00 × 10⁻¹⁶ Ω m² in the ab plane and 11.0 along c, with a harmonic mean of 8.80."]}, "run_times": {"this_property": ["r²SCAN single point with band energies (10 atoms, 288 k-points, bands at 57 k-points): 20 s on 4 vCPUs (AMD EPYC).", "r²SCAN single point with band energies, 9 runs (10 atoms, 288 k-points): from 13 s (bands at 144 k-points) to 34 s (bands at 998 k-points) on 16 vCPUs (AMD EPYC), summing to 3.2 min.", "BoltzTraP2, band interpolation and Boltzmann transport, 5 runs (10 atoms, 11 bands): from 12 s (57 irreducible k-points) to 45 s (1,995 irreducible k-points) on 4 vCPUs (AMD EPYC), summing to 97 s.", "Together these used 59 vCPU-minutes."]}}